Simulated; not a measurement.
{"material": "amorphous SiO₂/largely crystalline HfO₂ with an oxide layer of Sc, at 3.6×10¹⁴ cations/cm²", "family": "thinner and thicker dipole layers between amorphous silica and largely crystalline hafnia", "design": {"dopant": "Sc", "codopant": null, "share": 50, "cations": 4}, "added_cations_1e14_per_cm2": {"Sc": 3.63}, "method": "Learned potentials made this structure. NEP89 quenched the two films, and PET-MAD relaxed them, and then, with every mass set to 25 u, melted the middle of the stack at 5000 K, held it at 3200 K for 4.5 ps, cooled it to 1400 K in 9 ps and then to 100 K, and relaxed it. r²SCAN at 500 eV (PAW, Γ point, dipole correction) then relaxed it for up to 12 steps, towards 0.12 eV/Å. Atoms tagged 0 stayed where the potentials put them, and those tagged 2 moved as one body. The undoped stacks' and crystalline oxides' values were calculated beforehand in the DFT code, with the same PAW files. A threshold shift is the vacuum step of a blank, which is the same stack with a layer of HfO₂, less this stack's. The blank's layer has as many cations as this one. What HSE06 adds to the blank is taken from a blank with eight. No cell was tested for whether bonds still join the silica to the hafnia.", "check_against_measurements": "At this dose the method failed its check. With La, Al and Y, mean shifts from the blank were 0.165 V off, where predicting no shift gives 0.166, though the three came out in the measured order. From the stack with no layer, which wasn't the check's zero, they were 0.05 V off. The measured values were interpolated or scaled from other doses, and the other elements and quantities are unchecked at this one. Measured with Sc alone, in other stacks: −0.05 V for a whole film of its oxide, with fixed charge taken out (Adachi et al., ECS Transactions 11(4), 157, 2007).", "limits": "There is no silicon channel, gate metal or fixed charge, and the layer was put at the interface by hand. The potentials have no explicit long-range electrostatics. PET-MAD's energies favour large dipoles more than r²SCAN's do, so it probably exaggerates differences between layers. The slab's free faces can set its gap. The melt's height is fixed by an assumed volume for each oxide, which the added thickness mostly repeats.", "note": "This is one small glass. Its step scatters from glass to glass by 0.6 to 1.2 V, depending on the layer, so only the mean of many is a prediction. A state's shares are as the DFT code divides it among the atoms, and another division would give other shares.", "zero_of_the_shifts": "The blank only adds HfO₂ to HfO₂, which should shift nothing, yet its vacuum step lies 0.21 ± 0.05 V from that of the stack with no layer, for an unknown cause. So the zero of these shifts is unsure by about that much, and those from the blank were mostly more negative than the measured ones. This layer's mean shift is negative from the blank and positive from the stack with no layer, so the calculation doesn't show which way it moves a threshold.", "threshold_shift_of_all_cells_V": {"mean": -0.007, "standard_error": 0.067, "cells": 128, "mean_from_the_stack_with_no_layer": 0.206}, "r2SCAN": {"vacuum_step_hafnia_less_silica_eV": -0.751, "slab_gap_eV": 4.453, "highest_filled_state_shares": {"O": 0.95, "Si": 0.0, "Hf": 0.04, "Sc": 0.0}, "lowest_empty_state_shares": {"O": 0.36, "Si": 0.0, "Hf": 0.44, "Sc": 0.2}, "threshold_shift_V": -0.629, "largest_force_left_eV_per_angstrom": 0.119, "dopants": {"Sc": {"effective_coordination_number": 4.65, "oxygen_bond_angstrom": 2.058, "share_of_its_oxygens_on_Si": 0.22, "share_of_its_oxygens_on_Hf": 0.78}}, "Si_O_Si_bridges": 43, "oxygens_on_one_Si": 10, "O_O_bonds": 0}, "structure_from_the_learned_potentials": {"cell_angstrom": [10.5, 10.5, 28.0], "elements": "O O Si O O O O O O O Si O O O Si Si O O Si Si O O Si Si O O Si O Si Si O Si Si Si Si Si O Si Si O Si O Si O O O O O Si O O O O O O Si O O O O O O O Si O O Si O O O O O Hf O O Hf O O O O O Hf Hf Hf O Hf O O O O Hf O O O Hf O O Hf Hf O O O O O O O Hf O O O Hf Hf Hf O O O O O O O O Hf O O O Hf Hf Hf O Hf O Hf O O Hf O O O O Hf Hf Hf O O O Sc O O O O Sc Sc Sc O", "tags": "0101110100101101000010010111110001110000000001010000111101111101111110002112122122111122222122111122112112122111211221212211211212222112112212211111111111", "positions_angstrom": [[8.918, 8.432, 8.574], [0.174, 1.435, 11.566], [9.775, 1.052, 7.34], [7.553, 10.0, 10.314], [9.629, 8.756, 11.173], [4.639, 1.663, 14.793], [4.837, 8.443, 8.172], [10.207, 6.282, 11.566], [6.283, 1.078, 8.787], [0.777, 1.049, 6.753], [4.726, 6.122, 13.394], [5.702, 6.305, 5.743], [1.077, 2.111, 14.019], [5.083, 6.593, 10.176], [7.134, 6.383, 6.615], [0.85, 0.919, 12.962], [3.78, 4.45, 5.488], [2.109, 9.531, 5.628], [1.842, 8.138, 6.469], [5.511, 2.351, 8.142], [1.871, 7.215, 15.369], [2.535, 3.349, 7.442], [4.111, 5.93, 6.139], [8.052, 3.708, 10.592], [6.579, 3.515, 7.919], [1.627, 8.196, 11.812], [0.586, 1.041, 10.051], [3.472, 3.023, 12.458], [0.035, 7.782, 12.083], [8.416, 8.655, 10.11], [4.159, 5.885, 7.763], [8.142, 3.76, 7.641], [2.794, 3.078, 9.011], [3.262, 8.11, 15.283], [2.744, 4.31, 11.788], [10.206, 4.887, 12.365], [8.94, 2.442, 7.04], [2.239, 0.499, 6.326], [9.228, 8.556, 6.983], [8.087, 7.658, 6.214], [5.133, 6.892, 8.606], [8.111, 5.044, 6.616], [3.501, 2.99, 6.177], [4.367, 2.756, 9.211], [4.866, 2.257, 6.668], [1.786, 1.954, 9.518], [2.849, 6.98, 5.82], [6.893, 4.783, 10.958], [3.508, 9.333, 8.501], [3.264, 0.193, 7.607], [6.653, 6.576, 8.158], [2.259, 8.384, 8.038], [7.561, 7.372, 10.591], [1.234, 4.376, 12.39], [6.966, 0.381, 16.891], [2.214, 9.526, 11.118], [0.204, 7.961, 6.526], [2.62, 4.271, 10.15], [7.538, 2.197, 10.72], [6.046, 6.603, 12.59], [8.54, 2.663, 18.302], [2.352, 0.228, 12.316], [8.663, 4.085, 9.152], [6.677, 0.855, 10.382], [3.529, 9.452, 10.152], [9.277, 3.831, 11.604], [6.44, 6.336, 11.052], [1.122, 10.033, 10.066], [3.21, 2.532, 16.843], [9.102, 10.183, 6.731], [2.8, 1.732, 5.395], [9.939, 0.973, 8.96], [10.432, 7.932, 22.178], [7.069, 7.864, 17.067], [3.418, 0.119, 17.136], [6.932, 2.684, 22.181], [3.565, 5.594, 12.382], [1.685, 3.977, 22.553], [3.432, 1.209, 20.791], [5.207, 5.014, 18.99], [10.43, 9.184, 20.595], [3.432, 2.683, 22.179], [8.61, 6.65, 17.403], [1.724, 6.046, 17.01], [3.954, 8.076, 16.74], [0.127, 3.55, 15.05], [8.682, 1.538, 22.605], [3.432, 6.46, 20.793], [6.933, 6.459, 20.792], [8.681, 9.227, 22.553], [8.682, 5.347, 21.08], [8.798, 10.468, 18.752], [10.433, 6.461, 20.789], [1.681, 1.536, 22.603], [1.709, 1.189, 17.439], [1.653, 2.541, 18.887], [3.489, 5.082, 17.0], [10.38, 3.795, 18.524], [3.432, 7.933, 22.18], [5.182, 1.537, 22.604], [1.665, 10.282, 18.932], [10.033, 7.862, 16.613], [10.432, 1.21, 20.792], [0.021, 10.305, 13.718], [9.607, 4.831, 13.889], [5.183, 6.787, 22.605], [8.837, 1.253, 16.933], [6.931, 9.182, 20.596], [10.431, 3.934, 20.598], [8.593, 2.603, 15.361], [7.138, 9.257, 18.417], [0.504, 8.882, 15.081], [6.934, 7.932, 22.18], [2.483, 9.478, 14.876], [1.838, 4.484, 15.253], [5.178, 3.978, 22.553], [8.679, 3.979, 22.555], [4.226, 7.454, 14.169], [6.932, 1.21, 20.793], [5.985, 3.152, 16.455], [8.684, 6.786, 22.605], [5.182, 0.096, 21.08], [8.667, 5.131, 18.96], [10.358, 5.112, 16.911], [3.432, 3.933, 20.595], [5.092, 1.3, 16.821], [6.77, 3.908, 18.362], [1.681, 0.097, 21.077], [5.164, 2.417, 18.601], [5.182, 5.347, 21.08], [5.181, 9.227, 22.553], [8.681, 0.098, 21.08], [6.932, 3.932, 20.597], [1.633, 5.055, 18.899], [3.354, 9.053, 18.405], [1.68, 9.228, 22.551], [1.724, 7.756, 18.217], [0.18, 2.493, 16.857], [3.432, 9.182, 20.596], [10.432, 2.683, 22.181], [3.508, 3.759, 18.541], [1.681, 5.347, 21.08], [1.681, 6.787, 22.605], [10.24, 7.758, 13.651], [5.228, 9.905, 18.864], [4.217, 1.29, 12.87], [7.431, 5.104, 16.714], [0.076, 10.449, 16.693], [5.206, 4.899, 14.383], [8.759, 7.899, 18.946], [3.691, 3.764, 15.296], [10.439, 8.968, 18.469], [7.11, 4.045, 15.139], [5.524, 0.773, 11.505]]}, "structure_after_r2SCAN": {"cell_angstrom": [10.5, 10.5, 28.0], "elements": "O O Si O O O O O O O Si O O O Si Si O O Si Si O O Si Si O O Si O Si Si O Si Si Si Si Si O Si Si O Si O Si O O O O O Si O O O O O O Si O O O O O O O Si O O Si O O O O O Hf O O Hf O O O O O Hf Hf Hf O Hf O O O O Hf O O O Hf O O Hf Hf O O O O O O O Hf O O O Hf Hf Hf O O O O O O O O Hf O O O Hf Hf Hf O Hf O Hf O O Hf O O O O Hf Hf Hf O O O Sc O O O O Sc Sc Sc O", "tags": "0101110100101101000010010111110001110000000001010000111101111101111110002112122122111122222122111122112112122111211221212211211212222112112212211111111111", "positions_angstrom": [[8.918, 8.432, 8.574], [0.208, 1.362, 11.564], [9.775, 1.052, 7.34], [7.575, 9.937, 10.302], [9.66, 8.692, 11.187], [4.899, 1.55, 14.645], [4.837, 8.443, 8.172], [10.255, 6.193, 11.513], [6.283, 1.078, 8.787], [0.777, 1.049, 6.753], [4.953, 5.987, 13.328], [5.702, 6.305, 5.743], [1.288, 1.988, 13.96], [5.12, 6.582, 10.173], [7.134, 6.383, 6.615], [0.94, 0.822, 12.924], [3.78, 4.45, 5.488], [2.109, 9.531, 5.628], [1.842, 8.138, 6.469], [5.511, 2.351, 8.142], [2.186, 7.092, 15.258], [2.535, 3.349, 7.442], [4.111, 5.93, 6.139], [8.083, 3.647, 10.581], [6.579, 3.515, 7.919], [1.674, 8.106, 11.707], [0.606, 1.008, 10.035], [3.533, 2.941, 12.456], [0.097, 7.687, 12.036], [8.453, 8.603, 10.114], [4.159, 5.885, 7.763], [8.142, 3.76, 7.641], [2.794, 3.078, 9.011], [3.558, 8.007, 15.17], [2.82, 4.242, 11.808], [10.26, 4.823, 12.356], [8.94, 2.442, 7.04], [2.239, 0.499, 6.326], [9.228, 8.556, 6.983], [8.087, 7.658, 6.214], [5.133, 6.892, 8.606], [8.111, 5.044, 6.616], [3.501, 2.99, 6.177], [4.367, 2.756, 9.211], [4.866, 2.257, 6.668], [1.801, 1.933, 9.507], [2.849, 6.98, 5.82], [6.87, 4.678, 10.879], [3.508, 9.333, 8.501], [3.264, 0.193, 7.607], [6.653, 6.576, 8.158], [2.259, 8.384, 8.038], [7.656, 7.265, 10.514], [1.298, 4.321, 12.415], [7.337, 0.201, 16.74], [2.228, 9.466, 11.058], [0.204, 7.961, 6.526], [2.63, 4.249, 10.172], [7.616, 2.122, 10.708], [6.239, 6.515, 12.518], [8.917, 2.453, 18.156], [2.398, 0.148, 12.241], [8.663, 4.085, 9.152], [6.725, 0.807, 10.353], [3.559, 9.433, 10.135], [9.29, 3.786, 11.616], [6.514, 6.258, 10.968], [1.14, 9.996, 10.012], [3.578, 2.37, 16.7], [9.102, 10.183, 6.731], [2.8, 1.732, 5.395], [9.939, 0.973, 8.96], [10.838, 7.687, 22.027], [7.444, 7.683, 16.918], [3.826, -0.04, 17.018], [7.338, 2.44, 22.03], [3.713, 5.485, 12.385], [2.091, 3.733, 22.402], [3.838, 0.964, 20.64], [5.607, 4.806, 18.83], [10.836, 8.939, 20.444], [3.838, 2.438, 22.028], [8.974, 6.464, 17.278], [2.104, 5.854, 16.864], [4.309, 7.938, 16.589], [0.402, 3.475, 14.982], [9.088, 1.294, 22.454], [3.838, 6.215, 20.642], [7.339, 6.214, 20.642], [9.086, 8.983, 22.402], [9.088, 5.102, 20.929], [9.195, 10.258, 18.59], [10.839, 6.217, 20.638], [2.087, 1.292, 22.452], [2.097, 1.005, 17.291], [2.034, 2.332, 18.744], [3.875, 4.918, 16.847], [10.754, 3.585, 18.382], [3.838, 7.688, 22.029], [5.588, 1.292, 22.453], [2.055, 10.083, 18.78], [10.393, 7.672, 16.507], [10.837, 0.966, 20.641], [0.169, 10.177, 13.692], [9.7, 4.733, 13.9], [5.588, 6.542, 22.454], [9.209, 1.057, 16.78], [7.337, 8.938, 20.445], [10.837, 3.689, 20.447], [8.934, 2.447, 15.258], [7.52, 9.065, 18.266], [0.794, 8.734, 14.989], [7.339, 7.687, 22.029], [2.778, 9.372, 14.746], [2.165, 4.35, 15.135], [5.584, 3.733, 22.402], [9.084, 3.734, 22.404], [4.499, 7.346, 14.059], [7.338, 0.965, 20.642], [6.36, 2.979, 16.28], [9.09, 6.542, 22.454], [5.588, -0.148, 20.929], [9.064, 4.911, 18.815], [10.716, 4.918, 16.768], [3.838, 3.688, 20.444], [5.473, 1.145, 16.646], [7.156, 3.697, 18.197], [2.087, -0.147, 20.926], [5.549, 2.214, 18.428], [5.588, 5.103, 20.93], [5.587, 8.982, 22.402], [9.086, -0.147, 20.929], [7.338, 3.687, 20.446], [2.019, 4.847, 18.734], [3.743, 8.878, 18.268], [2.086, 8.983, 22.4], [2.112, 7.568, 18.076], [0.549, 2.311, 16.716], [3.838, 8.937, 20.445], [10.838, 2.438, 22.03], [3.898, 3.578, 18.38], [2.087, 5.103, 20.93], [2.087, 6.542, 22.454], [10.407, 7.618, 13.617], [5.623, 9.679, 18.74], [4.273, 1.177, 12.816], [7.814, 4.912, 16.582], [0.46, 10.258, 16.562], [5.504, 4.754, 14.256], [9.132, 7.686, 18.824], [4.011, 3.598, 15.143], [10.829, 8.759, 18.342], [7.482, 3.915, 14.977], [5.561, 0.712, 11.449]]}, "run_times": ["melt and quench of 2 cells with the learned potential PET-MAD, 64 runs (154 atoms): 1,883 to 4,346 s each on 4 vCPUs (AMD EPYC, Intel Xeon).", "r²SCAN relaxation, 128 runs (154 atoms): 101 to 874 s each on 16 vCPUs (AMD EPYC, Intel Xeon).", "HSE06 single point, 4 runs (154 atoms): 328 to 434 s each on 16 vCPUs (AMD EPYC)."]}